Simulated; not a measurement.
{"formula": "SrGaAs", "space_group": "Pnma", "property": "Seebeck coefficient against doping and temperature", "of": {"carriers": "electrons"}, "method": {"name": "Boltzmann equation at a constant relaxation time, on r²SCAN's bands with spin–orbit coupling and without rVV10", "program": "The DFT code and BoltzTraP2 26.3.1", "known_error": "In our tests on six undoped semimetals at 300 K, it had the wrong sign in four, and missed the measured coefficients by 9 to 177 μV/K. In later tests with the DFT code on ScAs and WSi₂, whose bands overlap by over 1 eV, it had the right signs, and missed their small coefficients by up to 7 μV/K. Our only test on a doped crystal whose bands overlap by over 0.1 eV in r²SCAN was Cu₃SbSe₄, which is really a semiconductor, and there it missed measured coefficients by up to 340 μV/K. Our checks add no k-points between the lines that a note describes, so a value can occasionally be off by several times what they show, above all where many bands cross near an edge, as in a supercell."}, "notes": ["Each mass is that of one parabolic band with as many electrons and the same conductivity or Seebeck coefficient. Those are of the electrons alone, and count the undoped crystal's own among them.", "The values without an axis are for grains of all orientations side by side.", "While one sign of carrier conducts, the coefficient depends on how the relaxation time changes with energy, and not on its length. The second set of values has scattering in proportion to the density of states, which in doped crystals missed measurements by more, nearly always falling short, and sometimes had the wrong sign. Among undoped semimetals it had the measured sign in CoSi, NbP, NbAs, TaAs and ScAs, but on r²SCAN's bands not in Fe₂VAl.", "Doping only moves the Fermi level in the static crystal's bands, which is crude at 10²¹ per cm³. Phonon drag and polarons are left out, and whether the crystal can be so doped or so heated isn't calculated."], "caution": "Some of these results are doubtful; see the notes after them.", "structure": {"cell": {"a": 7.474, "b": 4.648, "c": 8.845}, "sites": [["Sr", "4c", 0.1279, 0.25, 0.1651], ["Ga", "4c", 0.4917, 0.25, 0.9299], ["As", "4c", 0.1611, 0.25, 0.8203]], "relaxed_in": "r²SCAN+rVV10", "starting_structure": "a calculated one from the Alexandria database"}, "values": {"net_doping_per_cm3": [1e+18, 1e+19, 1e+20, 1e+21], "seebeck_coefficient_microvolt_per_K": {"300 K": [37, 33, -42, -36], "600 K": [21, 16, -36, -67], "900 K": [6, 3, -28, -91]}, "seebeck_coefficient_with_scattering_by_density_of_states_microvolt_per_K": {"300 K": [12, 13, null, -3], "600 K": [15, 15, 9, -4], "900 K": [30, 29, 22, -1]}, "seebeck_coefficient_by_axis_microvolt_per_K": {"a": {"300 K": [-9, -15, null, -33], "600 K": [null, null, null, -66], "900 K": [null, null, null, -98]}, "b": {"300 K": [57, 55, -18, -39], "600 K": [58, 54, 3, -70], "900 K": [48, 45, 15, -88]}, "c": {"300 K": [null, null, -65, -31], "600 K": [null, null, -82, -63], "900 K": [-63, -66, -88, -92]}}, "conductivity_over_relaxation_time_1e18_per_ohm_m_s": {"300 K": [15, 15, 14, 72], "600 K": [20, 20, 21, 68], "900 K": [28, 28, 28, 64]}, "conductivity_over_relaxation_time_by_axis_1e18_per_ohm_m_s": {"a": {"300 K": [5.6, 5.7, null, 45], "600 K": [null, null, null, 41], "900 K": [null, null, null, 39]}, "b": {"300 K": [30, 28, 22, 100], "600 K": [39, 38, 35, 99], "900 K": [54, 54, 51, 94]}, "c": {"300 K": [null, null, 13, 67], "600 K": [14, 14, 17, 63], "900 K": [19, 19, 21, 58]}}, "undoped_seebeck_coefficient_microvolt_per_K": {"300 K": 37, "600 K": 21, "900 K": 7}, "undoped_seebeck_coefficient_with_scattering_by_density_of_states_microvolt_per_K": {"300 K": 12, "600 K": 15, "900 K": 30}, "undoped_seebeck_coefficient_by_axis_microvolt_per_K": {"a": {"300 K": -8, "600 K": null, "900 K": null}, "b": {"300 K": 57, "600 K": 58, "900 K": 48}, "c": {"300 K": null, "600 K": null, "900 K": -63}}, "undoped_conductivity_over_relaxation_time_1e18_per_ohm_m_s": {"300 K": 15, "600 K": 21, "900 K": 28}, "undoped_conductivity_over_relaxation_time_by_axis_1e18_per_ohm_m_s": {"a": {"300 K": 5.6, "600 K": null, "900 K": null}, "b": {"300 K": 30, "600 K": 39, "900 K": 54}, "c": {"300 K": null, "600 K": 14, "900 K": 19}}, "undoped_carriers_of_each_sign_per_cm3": {"300 K": 3.9e+19, "600 K": 7.8e+19, "900 K": 1.4e+20}, "fermi_level_above_the_conduction_band_bottom_eV": {"300 K": [0.09, 0.09, 0.15, 0.37], "600 K": [0.09, 0.1, 0.14, 0.36], "900 K": [0.09, 0.09, 0.13, 0.33]}, "conductivity_mass_in_electron_masses": {"300 K": [0.19, 0.2, 0.24, 0.39], "600 K": [0.25, 0.25, 0.27, 0.42], "900 K": [0.31, 0.32, 0.33, 0.45]}, "seebeck_mass_in_electron_masses": {"300 K": [0.41, 0.43, 0.7, 1.2], "600 K": [0.7, 0.71, 0.81, 1.2], "900 K": [0.9, 0.91, 0.95, 1.2]}, "highest_power_factor_over_relaxation_time_1e10_W_per_m_K2_s": {"300 K": null, "600 K": 32, "900 K": 53}, "doping_at_that_power_factor_per_cm3": {"300 K": null, "600 K": 7e+20, "900 K": 1e+21}, "seebeck_coefficient_at_that_power_factor_microvolt_per_K": {"300 K": null, "600 K": -78, "900 K": -91}, "overlap_of_these_bands_eV": 0.16}, "ground_state": {"method": "r²SCAN+rVV10", "program": "dft", "energy_above_hull_meV_per_atom": 19, "magnetic_order": "none"}, "notes_on_the_results": {"notes": ["The undoped crystal's own electrons and holes change the coefficient by 10 μV/K or more up to 10²⁰ per cm³ at 300 K, up to 10²⁰ at 600 K and up to 10²⁰ at 900 K, and the second set's often at heavier doping and lower temperature too. Those values, of which some even have their sign reversed, hang on the overlap, and on giving electrons and holes the same relaxation time. r²SCAN can close a real gap.", "The bands have an overlap of 0.16 eV, against an overlap of 0.17 eV without spin–orbit coupling. A narrow gap or an overlap can change much with the method, and these results with it.", "Within 0.3 eV of their bottom, the conduction bands have minima at the zone-boundary point k = (0.5, 0, 0.5) (one valley, shared by 2 bands), at a point near k = (0, 0, 0.38) (2 valleys, 0.14 eV higher), at a point near k = (0.42, 0, 0) (2 valleys, 0.15 eV higher) and at Γ (one valley, 0.28 eV higher). Here k is in the reciprocal axes of the conventional cell. Valleys with a barrier of under 15 meV between them count as one. Where two bands cross, the interpolation can make the crossing look like a valley.", "The sums count the calculated bands' states within 1.2 eV of the band edges, with BoltzTraP2's limit on the Fermi function's argument (fd._FD_XMAX) set to 60. For the second set, our script finds the mean squared velocity at each energy in bins of 0.005 meV, on up to eight randomly shifted k-meshes.", "BoltzTraP2 interpolated the bands from 1,095 k-points that symmetry leaves distinct, and misses further points near the edges by about 3 meV. The crystal's lattice planes lie up to 8.8 Å apart, so each k-point near a band edge was put on a line of 12 across the zone, at right angles to those planes. As a check, the sums were repeated with lines of half as many, and with a Fourier series that is smoother from one line to the next, and on a coarser mesh of the interpolated bands, each time with other random shifts. That changes the given tables of Seebeck coefficients and conductivities by 5% or less, with a coefficient's size taken as at least 86 μV/K and at most 500. Any that it changes by over 5%, or doesn't give, is null, as is an axis's coefficient wherever its conductivity is. So is any mass or power factor that rests on one, or itself changes by over 10%, or whose best doping isn't settled.", "If the real crystal has a gap, even HSE06 may leave it too narrow or closed, since the structure was relaxed without one, which can move the bonds that set it.", "The undoped values hang on the overlap, and the coefficient above all on the assumption that electrons and holes have the same relaxation time.", "The highest power factor is sought among the dopings of 10¹⁷ to 10²¹ per cm³ that give the coefficient the carriers' own sign, and leave the Fermi level within 0.5 eV of the overlap. At 900 K it is still rising at one of those limits. At 600 and 900 K its coefficient is under 100 μV/K in size, so the carriers' own conduction of heat would leave a poor thermoelectric.", "The remaining notes are on the crystal's structure and ground state.", "The ground state's bands, in r²SCAN+rVV10, touch or overlap only slightly, and that functional can close a real gap."]}, "run_times": {"this_property": ["r²SCAN single point, 2 runs (12 atoms): 7 s (45 k-points) and 28 s (280 k-points) on 4 vCPUs (AMD EPYC).", "r²SCAN single point with band energies, 3 runs (12 atoms, 144 k-points): from 14 s (bands at 50 k-points) to 22 s (bands at 457 k-points) on 16 vCPUs, summing to 54 s.", "r²SCAN single point with band energies (12 atoms, 144 k-points, bands at 10 k-points): 18 s on 4 vCPUs (AMD EPYC).", "r²SCAN+SOC single point with band energies, 4 runs (12 atoms, 200 k-points): from 30 s (bands at 36 k-points) to 1.9 min (bands at 249 k-points) on 16 vCPUs, summing to 4.8 min.", "r²SCAN+SOC single point with band energies, 2 runs (12 atoms, 200 k-points): 78 s (bands at 243 k-points) and 5.5 min (bands at 242 k-points) on 16 vCPUs (Intel Xeon).", "BoltzTraP2, band interpolation and Boltzmann transport, 4 runs (12 atoms, 9 bands): from 25 s to 59 s (both of those: 1,095 irreducible k-points) on 4 vCPUs (Intel Xeon), summing to 2.9 min.", "BoltzTraP2, band interpolation and search for valleys (12 atoms, 9 bands, 616 irreducible k-points): 11 s on 4 vCPUs (Intel Xeon).", "Together these used 3.6 vCPU-hours."]}}